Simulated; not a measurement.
{"formula": "NaMnBi", "space_group": "P4/nmm", "property": "relaxed structure and formation energy", "method": {"name": "r²SCAN+rVV10", "program": "dft"}, "notes": ["A learned potential took the relaxation's first steps, and DFT finished it. No distortion of lower symmetry was looked for, except any that an order of spins or orbitals brings, so the crystal may be unstable against one.", "The values with spin–orbit coupling rest on a further run, with no atom moved and the spins started along c. All the others leave it out. In our tests on four compounds of Pb, formation energies lay 0.12 eV per atom below measured enthalpies on average without the coupling, and 0.03 below with it.", "The hull is built from a list of measured and predicted phases of these elements, in the same method. Most of those were relaxed by a learned potential and then loosely by DFT, which in a few left the potential's cell as it was.", "In our tests the cohesive energies of 22 transition metals missed by 0.4 eV per atom on average, and a compound carries its elements' errors in proportion.", "Without spin–orbit coupling, which lowers free atoms of Tl, Pb, Bi and Po, the cohesive energy is too high.", "Our list of phases has no other structure of this formula, so none was compared.", "Its two gaps alone don't show whether spin–orbit coupling has inverted the bands.", "Without spin–orbit coupling, the gap in r²SCAN+rVV10 of a compound of Pb, Bi or Po can be far wider than the real one, as it is in PbTe and Bi₂Te₃.", "With spin–orbit coupling a gap in r²SCAN+rVV10 is usually too narrow, unless the bands are inverted, so it needn't be nearer the real one than the gap without.", "r²SCAN+rVV10 can choose the wrong magnetic order, or give one to a crystal that really has none."], "structure": {"origin_choice": 2, "cell": {"a": 4.504, "c": 7.603}, "sites": [["Na", "2c", 0.25, 0.25, 0.3432], ["Mn", "2a", 0.75, 0.25, 0], ["Bi", "2c", 0.25, 0.25, 0.7712]], "relaxed_in": "r²SCAN+rVV10", "before_relaxation": {"source": "a calculated one from the Materials Project", "space_group": "P4/nmm", "origin_choice": 2, "cell": {"a": 4.525, "c": 7.785}, "sites": [["Na", "2c", 0.25, 0.25, 0.3485], ["Mn", "2a", 0.75, 0.25, 0], ["Bi", "2c", 0.25, 0.25, 0.7745]]}}, "values": {"formation_energy_eV_per_atom": -0.337, "energy_above_hull_meV_per_atom": 0, "cohesive_energy_eV_per_atom": 2.72, "band_gap_eV": 0.75, "gap_is_direct": false, "least_direct_gap_eV": 0.88, "density_g_per_cm3": 6.18, "volume_Å3_per_atom": 25.7, "magnetic_order": "antiferromagnetic", "kind_of_order_is_decided_in_this_method": true, "net_moment_μB_per_formula_unit": 0.0, "formation_energy_with_spin_orbit_eV_per_atom": -0.314, "band_gap_with_spin_orbit_eV": 0.47, "dimensions_of_bonding": 3, "is_polar": false, "nearest_neighbours_Å": {"Mn–Bi": 2.85, "Na–Bi": 3.25}, "neighbours": {"Na": "5 Bi (1 at 3.25 and 4 at 3.30 Å), 4 Mn at 3.45 Å and 4 Na at 3.98 Å", "Mn": "4 Bi at 2.85 Å, 4 Mn at 3.18 Å and 4 Na at 3.45 Å", "Bi": "4 Mn at 2.85 Å and 5 Na (1 at 3.25 and 4 at 3.30 Å)"}, "lowest_mixture_of_other_formulas": [{"formula": "NaBi", "space_group": "P4/mmm", "share_of_atoms": 0.667, "formation_energy_eV_per_atom": -0.387, "structure_is_from": "the Materials Project"}, {"formula": "Mn", "share_of_atoms": 0.333}], "energy_above_that_mixture_meV_per_atom": -79}, "measured": ["The measured ordered moment of its Mn atoms is 4.5 ± 0.1 μB, at 16 K, by neutron diffraction (assessed by Schucht et al., Zeitschrift für anorganische und allgemeine Chemie, 1999). The order that was measured isn't listed here, so this moment says nothing for or against the calculated order.", "An ordered moment that is measured by neutrons includes the orbital part, and in an antiferromagnet is lowered by zero-point fluctuations of the spins, while a calculated one is the spin within a sphere."], "notes_on_the_results": {"notes": ["The formation energy is relative to bcc Na, antiferromagnetic δ-Mn (lower in r²SCAN+rVV10 than its usual form) and rhombohedral Bi.", "The relaxed crystal is itself among the listed phases, one from the Materials Project, and the Materials Project or the COD lists a sample in its space group.", "The band gap is indirect, from Γ to M. The least direct gap lies at Γ."], "on_the_method": {"known_error": "On compounds with a large volume per atom in our tests, it missed measured formation enthalpies by 0.06 eV per atom and volumes by 1.7% on average. Its competing phases and elements may have used any of our builds. Put on one zero, their energies agreed within 0.13 meV per atom in nine of ten, but about one magnetic run in fifty ended in another state."}}, "run_times": {"relaxation_and_ground_state": ["r²SCAN+rVV10 single point, 7 runs (6 atoms, spin-polarised): from 8 s (75 k-points) to 20 s (256 k-points) on 4 vCPUs (AMD EPYC), summing to 1.7 min.", "r²SCAN+rVV10 single point, 6 runs (12 atoms, spin-polarised, light settings): from 6 s (144 k-points) to 9 s (150 k-points) on 16 vCPUs (AMD EPYC), summing to 44 s.", "r²SCAN+rVV10 relaxation, 2 runs (6 atoms, spin-polarised, 5 steps): 10 s (256 k-points) and 13 s (128 k-points) on 16 vCPUs (AMD EPYC).", "r²SCAN+rVV10 single point with band energies (6 atoms, 256 k-points, bands at 97 k-points, spin-polarised): 11 s on 16 vCPUs (AMD EPYC).", "r²SCAN+rVV10 single point with band energies, 6 runs (6 atoms, spin-polarised): from 13 s to 20 s (both of those: 256 k-points, bands at 6 k-points) on 4 vCPUs, summing to 1.7 min.", "r²SCAN+rVV10+SOC single point with band energies (6 atoms, 72 k-points, bands at 11 k-points): 22 s on 4 vCPUs (AMD EPYC).", "r²SCAN+rVV10+SOC single point with band energies (6 atoms, 72 k-points, with a search for the band edges over many further k-points): 9 s on 16 vCPUs (AMD EPYC).", "Together these used 38 vCPU-minutes."]}}